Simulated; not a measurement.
{"formula": "Mg2ZnTe3", "space_group": "Cc", "property": "point defect", "of": {"defect": "Zn vacancy"}, "method": {"name": "HSE06 supercell at one k-point, with the atoms held where r²SCAN+rVV10 left them after a search in PBEsol, and corrected for its size", "program": "VASP 6.6.1, with our DFT code for the band gap and the permittivities, and pydefect 0.10.1 for the correction", "known_error": "This sort of defect wasn't checked systematically, but donors' levels deeper than 0.1 eV were 0.3 eV from measured ones on average, and anion vacancies' 0.5 eV; it binds localised holes less deeply than our study in r²SCAN, by up to 2 eV in the widest gaps."}, "notes": ["Charges from +4 to −2 were calculated, in a supercell of 48 atoms whose images lie 11.8 Å apart. There, at one mean-value k-point, away from Γ, VASP relaxed 34 defect structures with PBEsol, and then, with r²SCAN+rVV10, the best at each charge that the defect held. A relaxation stops, often at its first step in the second functional, once it is predicted to gain under 4 meV more in the first or 8 meV in the second, and that gain is counted. One that runs out of steps may have up to 50 meV left. The size correction (after Kumagai and Oba) uses a static permittivity of 8.2.", "The remaining notes are on the crystal's structure and ground state.", "The gap in r²SCAN+rVV10 is typically 20 to 30% too narrow, by our tests.", "With spin–orbit coupling a gap in r²SCAN+rVV10 is usually too narrow, so it needn't be nearer the real one than the gap without."], "caution": "Some of these results are doubtful; see the notes after them.", "values": {"host_band_gap_eV": 2.93, "stable_charges": null, "transition_levels": [{"charges": "+2/-1", "above_valence_band_eV": null, "below_conduction_band_eV": null}, {"charges": "-1/-2", "above_valence_band_eV": 0.97, "below_conduction_band_eV": 1.96}]}, "structure": {"cell": {"a": 7.737, "b": 13.444, "c": 7.714, "beta": 109.17}, "sites": [["Mg", "4a", 0, 0.0841, 0], ["Mg", "4a", 0.0006, 0.253, 0.5006], ["Zn", "4a", 0.0012, 0.4199, 0.0014], ["Te", "4a", 0.3633, 0.4159, 0.1189], ["Te", "4a", 0.3799, 0.2421, 0.6199], ["Te", "4a", 0.3824, 0.077, 0.1364]], "relaxed_in": "r²SCAN+rVV10", "starting_structure": "a calculated one from the Alexandria database"}, "ground_state": {"method": "r²SCAN+rVV10", "program": "our DFT code", "energy_above_hull_meV_per_atom": 14, "magnetic_order": "none"}, "notes_on_the_results": {"notes": ["VASP then ran HSE06 on four of the defect's structures and on the perfect cell, with the atoms held. Those are the states that were stable in r²SCAN or might become so. The valence-band top is the perfect cell's highest level, moved by r²SCAN's step from its k-point to the true top, and the gap of 2.9 eV is HSE06's by our DFT code. These values leave out spin–orbit coupling, which narrows the ground state's gap by 0.25 eV.", "A hybrid can put a charge's structures and spins in another order than r²SCAN+rVV10 does, and tends to favour bonds between anions. So any other one that r²SCAN+rVV10 had relaxed was to be repeated too, if by r²SCAN+rVV10's differences of energy it would come within 0.2 eV of being stable in HSE06, within 0.5 eV at a charge that HSE06 hadn't yet run, or within 0.8 eV where it has more such bonds than r²SCAN+rVV10's choice. That added three runs, at a charge of +2 and +1. By those, the charge of +2 comes out stable too. Four further states at a charge of +1 and 0 were left out, since r²SCAN+rVV10 holds their carriers only loosely. One of them may be stable all the same.", "As the Fermi level rises through the gap, the defect's charge seems to go from +2 to −1, then −2. (+2/−1) isn't settled: at a charge of 0, a further hole may well be held like the one before it, but this method can't show by how much. The charge of +2 may not be stable at all, since the state at a charge of 0 may lie lower. (−1/−2) lies 0.97 eV above the valence-band top and 1.96 eV below the conduction-band bottom.", "Counting from the valence-band top, the study from r²SCAN+rVV10's energies, in the same gap, has (+3/−1) unsettled at 0.21 eV; (−1/−2) at 1.31 eV. That study's energy at a charge of −1 isn't plain r²SCAN's, whose self-interaction tends to spread a carrier. The trapped hole's energy is taken from its orbital, as calculated in the same structure without that carrier. Not all of that study's levels are settled.", "At a charge of −2, its 4 nearest Te (at first 2.65 Å away) move about 0.1 Å inwards. At a charge of −1, with one unpaired electron and 62% of the atoms' spin on one Te, its 4 nearest Te (at first 2.65 Å away) move by up to 0.2 Å outwards and 0.2 Å inwards. At a charge of +2, one Te atom nearby moves 3.3 Å, into the empty site, and then has 3 Te at 2.91 to 2.96 Å.", "At a charge of −1 a carrier has a wide orbital, which in so small a cell gains up to 0.09 eV too much by exchange with itself, so it may be bound that much less. With self-interaction taken out, the study in r²SCAN traps a hole 1.31 eV from the valence-band top, at a charge of −1. Methods can differ by half an eV or more on such a carrier, even on one structure.", "At a charge of 0 at least one starting structure didn't settle, or rearranged the whole cell, and is left out. At a charge of 0 or above, the vacancy's holes can bond the anions around it in many ways. So further starting structures brought those anions together, or moved one towards the empty site. The most promising new structures, if any, were also relaxed in r²SCAN+rVV10, and count where it finds them clearly lower. A still lower one isn't ruled out.", "These further numbers aren't settled. Another state at a charge of +2 isn't counted, since a carrier is held only weakly or loosely, and a distortion that wasn't calculated might trap it. If it is counted, then by HSE06's own states, at +3, +2, −1 and −2, (+2/−1) lies 0.57 eV above the valence-band top, and the uncounted state at a charge of +2 misses being stable by 0.04 eV. The energy of so spread a hole depends on the cell. At its one k-point, the perfect crystal's highest filled level lies 0.07 eV below the valence-band top, and the hole gains up to 0.09 eV by exchange with itself.", "At a charge of +2 it has in effect become Te on Zn's site beside a vacancy of Te. No barrier to that change was calculated, so a plain vacancy may persist, with other levels. Only the nearest neighbours are listed, so longer bonds may be left out.", "HSE06 often makes so wide a gap too narrow, by a few tenths of an eV or, in the widest, by over 2 eV, so levels may lie further from one edge or both than is given, and one just inside the true gap may be missed."]}, "run_times": {"this_property": ["Our DFT code, r²SCAN single point, 2 runs (12 atoms): 28 s (3×3×3 k-mesh) and 40 s (5×5×5 k-mesh) on 4 vCPUs.", "Our DFT code, r²SCAN single point with band energies, 3 runs (12 atoms): from 17 s (4×4×4 k-mesh, bands at 4 k-points) to 2.6 min (3×3×3 k-mesh, bands at 80 k-points) on 4 vCPUs, summing to 3.2 min.", "Our DFT code, HSE06 single point with band energies (12 atoms, 3×3×3 k-mesh, bands at 3 k-points): 75 s on 16 vCPUs (AMD EPYC).", "Our DFT code, r²SCAN DFPT Γ-point phonons, permittivity and Born charges with their ground state (12 atoms, 36 k-points, further k-points of its own for the field's response): 8.8 min on 4 vCPUs (Intel Xeon Platinum 8259CL).", "pydefect, finite-size charge corrections, 43 runs: 2 to 4 s each on 4 vCPUs, summing to 1.7 min.", "Its runs, timed or not, include those on the perfect crystal, and the semilocal search for the defect's structures."]}}